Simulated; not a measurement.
{"material": "amorphous Hf₀.₆Be₀.₄O₁.₆ on GaN", "family": "amorphous insulators on GaN and silicon carbide", "design": {"channel": "GaN", "host": "Hf", "guest": "Be", "share": 0.4, "nitrogen": 0}, "what": "one periodic stack of amorphous Hf₀.₆Be₀.₄O₁.₆ and GaN(0001), with two interfaces", "formula": "Be18Ga120Hf27H18N120O81", "method": "Quenched from the melt with the learned potential PET-MAD, and partly relaxed in r²SCAN with the channel's inner planes held. The barriers use this stack's line-up, HSE06 edges for the channel, and dielectric-dependent PBE0 edges for the vibrating glass. The channel is two mirrored halves, whose backs are capped with hydrogen and face each other across a gap.", "check_against_measurements": {"summary": "Barriers for holes were compared with 18 photoemission values from three groups, mostly of simple oxides on GaN. A change of insulator within one group's values was 0.63 eV off, against 1.03 eV for predicting no change, but among the metal oxides alone it was hardly better than predicting no change. Barriers for electrons failed the same check (1.6 eV off, no better than no change), and oxynitrides, the interface's own dipole and the other properties are unchecked.", "properties": {"barrier for holes": {"bar": "missed, with an error in a change of 0.63 eV, where 0.5 was allowed and predicting no change gives 1.03", "least_change_taken_as_resolved": "0.65 eV"}}, "failed": {"barrier for electrons": "an error in a change of 1.63 eV, against a bar of 0.50 and 1.60 for predicting no change"}}, "known_limit": "Against 12 measured cases on GaN and SiC, ten of this method's conduction edges were within about 0.8 eV, as often high as low. MgO's was about 3 eV too low, and that of an oxide of Al and Ti 1.5 eV too high. So a change in the barrier for electrons between insulators was no better than predicting none.", "caveats": ["By our own rule, a cell is partly crystallised if its cations' strongest Bragg peak is over half a perfect crystal's. Glassy ones have 0.15 to 0.4 of it, and some lie between.", "The hybrid's gaps of these glasses can miss those of real films by about 2 eV either way. Silica's is 9.9 eV against a measured 8.9 (Afanas'ev and Stesmans, 2000), and MgO's barriers on GaN are 2.3 eV for holes and 0.1 for electrons, against a measured 1.2 and 2.8 (Supardan and colleagues, 2019)."], "against_photoemission": "This very pair wasn't compared. In the check's HfO₂ on GaN, the barrier for holes is 0.31 eV above the median of 2 series of measurements (whose values span 1.3 eV). This design may miss by another amount.", "quench_ps": 13.8, "partly_crystallised": false, "strongest_bragg_peak_of_the_cations": 0.165, "barriers_ev": {"electrons": 1.445, "holes": 1.724}, "r2scan_gap_at_one_k_point_ev": 2.411, "largest_force_left_ev_angstrom": 0.147, "structure_from_learned_potential": {"lattice_angstrom": [[9.567, 5.524, 0.0], [-9.567, 5.524, 0.0], [0.0, 0.0, 45.691]], "sites_fractional": [["Ga", 0.0014, 0.5091, 0.615], ["Ga", 0.166, 0.8363, 0.6163], ["Ga", 0.9923, 0.9968, 0.6156], ["Ga", 0.1577, 0.3299, 0.6133], ["Ga", 0.329, 0.6663, 0.6125], ["Ga", 0.3291, 0.1663, 0.6137], ["Ga", 0.4982, 0.4984, 0.612], ["Ga", 0.6654, 0.828, 0.6132], ["Ga", 0.5039, 0.9984, 0.6136], ["Ga", 0.6624, 0.3263, 0.6144], ["Ga", 0.8282, 0.6604, 0.6126], ["Ga", 0.8335, 0.1691, 0.6147], ["N", 0.1649, 0.6721, 0.5994], ["N", 0.3357, 0.0012, 0.601], ["N", 0.1586, 0.163, 0.5999], ["N", 0.3278, 0.4965, 0.6002], ["N", 0.5002, 0.8296, 0.5995], ["N", 0.498, 0.3306, 0.6], ["N", 0.664, 0.6625, 0.5981], ["N", 0.83, 0.0004, 0.6007], ["N", 0.6672, 0.1639, 0.5992], ["N", 0.829, 0.4933, 0.5999], ["N", 0.9961, 0.8317, 0.6011], ["N", 0.9969, 0.3382, 0.6005], ["Ga", 0.1659, 0.6676, 0.5572], ["Ga", 0.3336, 0.9997, 0.5579], ["Ga", 0.1652, 0.1658, 0.5573], ["Ga", 0.3325, 0.4996, 0.5571], ["Ga", 0.5004, 0.8331, 0.5571], ["Ga", 0.5002, 0.3327, 0.5572], ["Ga", 0.6667, 0.6663, 0.5564], ["Ga", 0.8333, 0.0004, 0.5577], ["Ga", 0.667, 0.1663, 0.5571], ["Ga", 0.8329, 0.4986, 0.5574], ["Ga", 0.0, 0.8335, 0.5579], ["Ga", 0.9992, 0.3343, 0.5575], ["N", 0.0, 0.5, 0.5432], ["N", 0.1667, 0.8333, 0.5432], ["N", 0.0, 0.0, 0.5432], ["N", 0.1667, 0.3333, 0.5432], ["N", 0.3333, 0.6667, 0.5432], ["N", 0.3333, 0.1667, 0.5432], ["N", 0.5, 0.5, 0.5432], ["N", 0.6667, 0.8333, 0.5432], ["N", 0.5, 0.0, 0.5432], ["N", 0.6667, 0.3333, 0.5432], ["N", 0.8333, 0.6667, 0.5432], ["N", 0.8333, 0.1667, 0.5432], ["Ga", 0.0, 0.5, 0.5004], ["Ga", 0.1667, 0.8333, 0.5004], ["Ga", 0.0, 0.0, 0.5004], ["Ga", 0.1667, 0.3333, 0.5004], ["Ga", 0.3333, 0.6667, 0.5004], ["Ga", 0.3333, 0.1667, 0.5004], ["Ga", 0.5, 0.5, 0.5004], ["Ga", 0.6667, 0.8333, 0.5004], ["Ga", 0.5, 0.0, 0.5004], ["Ga", 0.6667, 0.3333, 0.5004], ["Ga", 0.8333, 0.6667, 0.5004], ["Ga", 0.8333, 0.1667, 0.5004], ["N", 0.1667, 0.6667, 0.4864], ["N", 0.3333, 1.0, 0.4864], ["N", 0.1667, 0.1667, 0.4864], ["N", 0.3333, 0.5, 0.4864], ["N", 0.5, 0.8333, 0.4864], ["N", 0.5, 0.3333, 0.4864], ["N", 0.6667, 0.6667, 0.4864], ["N", 0.8333, 1.0, 0.4864], ["N", 0.6667, 0.1667, 0.4864], ["N", 0.8333, 0.5, 0.4864], ["N", 0.0, 0.8333, 0.4864], ["N", 1.0, 0.3333, 0.4864], ["Ga", 0.1667, 0.6667, 0.4435], ["Ga", 0.3333, 1.0, 0.4435], ["Ga", 0.1667, 0.1667, 0.4435], ["Ga", 0.3333, 0.5, 0.4435], ["Ga", 0.5, 0.8333, 0.4435], ["Ga", 0.5, 0.3333, 0.4435], ["Ga", 0.6667, 0.6667, 0.4435], ["Ga", 0.8333, 1.0, 0.4435], ["Ga", 0.6667, 0.1667, 0.4435], ["Ga", 0.8333, 0.5, 0.4435], ["Ga", 0.0, 0.8333, 0.4435], ["Ga", 1.0, 0.3333, 0.4435], ["N", 0.0, 0.5, 0.4295], ["N", 0.1667, 0.8333, 0.4295], ["N", 0.0, 0.0, 0.4295], ["N", 0.1667, 0.3333, 0.4295], ["N", 0.3333, 0.6667, 0.4295], ["N", 0.3333, 0.1667, 0.4295], ["N", 0.5, 0.5, 0.4295], ["N", 0.6667, 0.8333, 0.4295], ["N", 0.5, 0.0, 0.4295], ["N", 0.6667, 0.3333, 0.4295], ["N", 0.8333, 0.6667, 0.4295], ["N", 0.8333, 0.1667, 0.4295], ["Ga", 0.0, 0.5, 0.3867], ["Ga", 0.1667, 0.8333, 0.3867], ["Ga", 0.0, 0.0, 0.3867], ["Ga", 0.1667, 0.3333, 0.3867], ["Ga", 0.3333, 0.6667, 0.3867], ["Ga", 0.3333, 0.1667, 0.3867], ["Ga", 0.5, 0.5, 0.3867], ["Ga", 0.6667, 0.8333, 0.3867], ["Ga", 0.5, 0.0, 0.3867], ["Ga", 0.6667, 0.3333, 0.3867], ["Ga", 0.8333, 0.6667, 0.3867], ["Ga", 0.8333, 0.1667, 0.3867], ["N", 0.1667, 0.6667, 0.3727], ["N", 0.3333, 1.0, 0.3727], ["N", 0.1667, 0.1667, 0.3727], ["N", 0.3333, 0.5, 0.3727], ["N", 0.5, 0.8333, 0.3727], ["N", 0.5, 0.3333, 0.3727], ["N", 0.6667, 0.6667, 0.3727], ["N", 0.8333, 1.0, 0.3727], ["N", 0.6667, 0.1667, 0.3727], ["N", 0.8333, 0.5, 0.3727], ["N", 0.0, 0.8333, 0.3727], ["N", 1.0, 0.3333, 0.3727], ["H", 0.3333, 1.0, 0.3504], ["H", 0.1667, 0.1667, 0.3504], ["H", 0.3333, 0.5, 0.3504], ["H", 0.5, 0.8333, 0.3504], ["H", 0.6667, 0.6667, 0.3504], ["H", 0.6667, 0.1667, 0.3504], ["H", 0.8333, 0.5, 0.3504], ["H", 0.0, 0.8333, 0.3504], ["H", 1.0, 0.3333, 0.3504], ["Ga", 0.0035, 0.5011, 0.9986], ["Ga", 0.1694, 0.8306, 0.0012], ["Ga", 0.9981, 0.0042, 0.0006], ["Ga", 0.1767, 0.3337, 0.9967], ["Ga", 0.3333, 0.6599, 0.9988], ["Ga", 0.3351, 0.1598, 0.9979], ["Ga", 0.5048, 0.5023, 0.9995], ["Ga", 0.6687, 0.8305, 0.0005], ["Ga", 0.4982, 0.0029, 0.0054], ["Ga", 0.6714, 0.3335, 0.0022], ["Ga", 0.8333, 0.6651, 0.0008], ["Ga", 0.8252, 0.1586, 0.9993], ["N", 0.1689, 0.6632, 0.0142], ["N", 0.3262, 0.9964, 0.0167], ["N", 0.171, 0.1672, 0.0134], ["N", 0.3361, 0.4978, 0.0142], ["N", 0.499, 0.8308, 0.0126], ["N", 0.5, 0.3311, 0.0122], ["N", 0.669, 0.6664, 0.0152], ["N", 0.8299, 0.998, 0.0149], ["N", 0.6706, 0.1689, 0.017], ["N", 0.8387, 0.5017, 0.0146], ["N", 0.0009, 0.8346, 0.0123], ["N", 0.0012, 0.329, 0.0098], ["Ga", 0.1672, 0.666, 0.0567], ["Ga", 0.3315, 0.0002, 0.0581], ["Ga", 0.1681, 0.1676, 0.056], ["Ga", 0.3333, 0.4992, 0.0564], ["Ga", 0.4996, 0.8317, 0.0566], ["Ga", 0.4991, 0.3326, 0.056], ["Ga", 0.6667, 0.6664, 0.0572], ["Ga", 0.8328, 1.0, 0.0571], ["Ga", 0.6683, 0.1678, 0.0583], ["Ga", 0.8347, 0.5005, 0.057], ["Ga", 0.0003, 0.8339, 0.0563], ["Ga", 0.0007, 0.3326, 0.0551], ["N", 0.0, 0.5, 0.0708], ["N", 0.1667, 0.8333, 0.0708], ["N", 0.0, 0.0, 0.0708], ["N", 0.1667, 0.3333, 0.0708], ["N", 0.3333, 0.6667, 0.0708], ["N", 0.3333, 0.1667, 0.0708], ["N", 0.5, 0.5, 0.0708], ["N", 0.6667, 0.8333, 0.0708], ["N", 0.5, 0.0, 0.0708], ["N", 0.6667, 0.3333, 0.0708], ["N", 0.8333, 0.6667, 0.0708], ["N", 0.8333, 0.1667, 0.0708], ["Ga", 0.0, 0.5, 0.1137], ["Ga", 0.1667, 0.8333, 0.1137], ["Ga", 0.0, 0.0, 0.1137], ["Ga", 0.1667, 0.3333, 0.1137], ["Ga", 0.3333, 0.6667, 0.1137], ["Ga", 0.3333, 0.1667, 0.1137], ["Ga", 0.5, 0.5, 0.1137], ["Ga", 0.6667, 0.8333, 0.1137], ["Ga", 0.5, 0.0, 0.1137], ["Ga", 0.6667, 0.3333, 0.1137], ["Ga", 0.8333, 0.6667, 0.1137], ["Ga", 0.8333, 0.1667, 0.1137], ["N", 0.1667, 0.6667, 0.1277], ["N", 0.3333, 1.0, 0.1277], ["N", 0.1667, 0.1667, 0.1277], ["N", 0.3333, 0.5, 0.1277], ["N", 0.5, 0.8333, 0.1277], ["N", 0.5, 0.3333, 0.1277], ["N", 0.6667, 0.6667, 0.1277], ["N", 0.8333, 1.0, 0.1277], ["N", 0.6667, 0.1667, 0.1277], ["N", 0.8333, 0.5, 0.1277], ["N", 0.0, 0.8333, 0.1277], ["N", 1.0, 0.3333, 0.1277], ["Ga", 0.1667, 0.6667, 0.1705], ["Ga", 0.3333, 1.0, 0.1705], ["Ga", 0.1667, 0.1667, 0.1705], ["Ga", 0.3333, 0.5, 0.1705], ["Ga", 0.5, 0.8333, 0.1705], ["Ga", 0.5, 0.3333, 0.1705], ["Ga", 0.6667, 0.6667, 0.1705], ["Ga", 0.8333, 1.0, 0.1705], ["Ga", 0.6667, 0.1667, 0.1705], ["Ga", 0.8333, 0.5, 0.1705], ["Ga", 0.0, 0.8333, 0.1705], ["Ga", 1.0, 0.3333, 0.1705], ["N", 0.0, 0.5, 0.1845], ["N", 0.1667, 0.8333, 0.1845], ["N", 0.0, 0.0, 0.1845], ["N", 0.1667, 0.3333, 0.1845], ["N", 0.3333, 0.6667, 0.1845], ["N", 0.3333, 0.1667, 0.1845], ["N", 0.5, 0.5, 0.1845], ["N", 0.6667, 0.8333, 0.1845], ["N", 0.5, 0.0, 0.1845], ["N", 0.6667, 0.3333, 0.1845], ["N", 0.8333, 0.6667, 0.1845], ["N", 0.8333, 0.1667, 0.1845], ["Ga", 0.0, 0.5, 0.2274], ["Ga", 0.1667, 0.8333, 0.2274], ["Ga", 0.0, 0.0, 0.2274], ["Ga", 0.1667, 0.3333, 0.2274], ["Ga", 0.3333, 0.6667, 0.2274], ["Ga", 0.3333, 0.1667, 0.2274], ["Ga", 0.5, 0.5, 0.2274], ["Ga", 0.6667, 0.8333, 0.2274], ["Ga", 0.5, 0.0, 0.2274], ["Ga", 0.6667, 0.3333, 0.2274], ["Ga", 0.8333, 0.6667, 0.2274], ["Ga", 0.8333, 0.1667, 0.2274], ["N", 0.1667, 0.6667, 0.2414], ["N", 0.3333, 1.0, 0.2414], ["N", 0.1667, 0.1667, 0.2414], ["N", 0.3333, 0.5, 0.2414], ["N", 0.5, 0.8333, 0.2414], ["N", 0.5, 0.3333, 0.2414], ["N", 0.6667, 0.6667, 0.2414], ["N", 0.8333, 1.0, 0.2414], ["N", 0.6667, 0.1667, 0.2414], ["N", 0.8333, 0.5, 0.2414], ["N", 0.0, 0.8333, 0.2414], ["N", 1.0, 0.3333, 0.2414], ["H", 0.3333, 1.0, 0.2637], ["H", 0.1667, 0.1667, 0.2637], ["H", 0.3333, 0.5, 0.2637], ["H", 0.5, 0.8333, 0.2637], ["H", 0.6667, 0.6667, 0.2637], ["H", 0.6667, 0.1667, 0.2637], ["H", 0.8333, 0.5, 0.2637], ["H", 0.0, 0.8333, 0.2637], ["H", 1.0, 0.3333, 0.2637], ["Hf", 0.8064, 0.8786, 0.6873], ["O", 0.8794, 0.9323, 0.8743], ["Be", 0.0049, 0.5178, 0.8876], ["O", 0.8787, 0.3849, 0.9045], ["Be", 0.8838, 0.561, 0.6672], ["O", 0.6409, 0.855, 0.8093], ["O", 0.0451, 0.807, 0.7576], ["Be", 0.6558, 0.63, 0.6619], ["O", 0.2934, 0.1248, 0.9565], ["O", 0.1378, 0.8028, 0.8105], ["O", 0.1744, 0.8841, 0.6551], ["O", 0.3952, 0.8877, 0.759], ["Hf", 0.6527, 0.9501, 0.9343], ["Hf", 0.5839, 0.5458, 0.8875], ["Hf", 0.1569, 0.0216, 0.6786], ["Hf", 0.4526, 0.6801, 0.82], ["Hf", 0.1979, 0.6718, 0.9338], ["O", 0.5591, 0.129, 0.921], ["Be", 0.4193, 0.8385, 0.6652], ["O", 0.8049, 0.6654, 0.8592], ["O", 0.6745, 0.0686, 0.7531], ["O", 0.2928, 0.5559, 0.8475], ["Hf", 0.2333, 0.4189, 0.8823], ["O", 0.6792, 0.926, 0.7066], ["O", 0.0915, 0.2199, 0.8994], ["O", 0.7643, 0.471, 0.8123], ["O", 0.1375, 0.3356, 0.6546], ["Hf", 0.6938, 0.2433, 0.8905], ["O", 0.7536, 0.0727, 0.8992], ["O", 0.4937, 0.5533, 0.8007], ["O", 0.013, 0.5423, 0.9582], ["O", 0.8461, 0.2719, 0.7965], ["Be", 0.9023, 0.4213, 0.7145], ["O", 0.9829, 0.6462, 0.9077], ["Hf", 0.952, 0.6537, 0.8293], ["O", 0.5742, 0.0731, 0.8033], ["O", 0.0984, 0.966, 0.9146], ["O", 0.4889, 0.08, 0.971], ["Be", 0.1737, 0.9315, 0.8322], ["O", 0.5839, 0.6901, 0.8554], ["Be", 0.9859, 0.3017, 0.67], ["O", 0.4993, 0.2831, 0.8074], ["O", 0.3149, 0.0035, 0.8538], ["Be", 0.6296, 0.1746, 0.9544], ["O", 0.5031, 0.5052, 0.6529], ["O", 0.0129, 0.5409, 0.7891], ["O", 0.3209, 0.6946, 0.6516], ["O", 0.2351, 0.343, 0.9569], ["O", 0.6647, 0.4285, 0.9042], ["O", 0.451, 0.8619, 0.9364], ["Hf", 0.528, 0.9584, 0.7199], ["Hf", 0.6834, 0.5154, 0.7201], ["O", 0.4073, 0.5139, 0.9099], ["Hf", 0.3543, 0.9915, 0.9363], ["O", 0.068, 0.3213, 0.8524], ["O", 0.9779, 0.9964, 0.657], ["O", 0.006, 0.3936, 0.6972], ["Be", 0.8987, 0.7445, 0.7719], ["Be", 0.5916, 0.2638, 0.6834], ["O", 0.9152, 0.0459, 0.7704], ["O", 0.6868, 0.6668, 0.6977], ["O", 0.8881, 0.0508, 0.8273], ["O", 0.8379, 0.5045, 0.6991], ["Be", 0.8941, 0.3983, 0.7747], ["Be", 0.0866, 0.9011, 0.7307], ["Hf", 0.6801, 0.2598, 0.8218], ["O", 0.372, 0.8135, 0.6975], ["O", 0.239, 0.2204, 0.7045], ["Be", 0.2225, 0.8857, 0.8753], ["O", 0.8662, 0.7656, 0.805], ["Hf", 0.321, 0.3734, 0.6755], ["O", 0.733, 0.1074, 0.9619], ["Be", 0.6759, 0.6738, 0.949], ["Be", 0.5046, 0.038, 0.7723], ["O", 0.7652, 0.616, 0.7588], ["Hf", 0.9146, 0.1375, 0.8691], ["Hf", 0.1361, 0.1436, 0.9367], ["O", 0.3035, 0.6057, 0.9589], ["O", 0.6466, 0.2687, 0.653], ["Hf", 0.6088, 0.4789, 0.7883], ["O", 0.7784, 0.209, 0.8533], ["O", 0.2359, 0.1613, 0.7663], ["O", 0.6331, 0.1593, 0.7005], ["O", 0.2999, 0.1874, 0.6527], ["O", 0.5216, 0.546, 0.9602], ["O", 0.2622, 0.8435, 0.9034], ["O", 0.687, 0.8215, 0.9595], ["Hf", 0.1885, 0.7359, 0.7692], ["O", 0.0064, 0.5328, 0.8517], ["O", 0.9825, 0.0548, 0.9627], ["Hf", 0.0914, 0.1448, 0.7927], ["O", 0.9825, 0.9059, 0.7083], ["O", 0.2408, 0.9951, 0.718], ["O", 0.5683, 0.247, 0.8589], ["O", 0.6884, 0.7881, 0.6516], ["O", 0.5395, 0.9852, 0.6536], ["O", 0.0698, 0.8247, 0.8606], ["Hf", 0.1928, 0.5977, 0.691], ["Hf", 0.7631, 0.0548, 0.7907], ["O", 0.3081, 0.5153, 0.6986], ["O", 0.2102, 0.8305, 0.9614], ["Hf", 0.3654, 0.2002, 0.7348], ["O", 0.1446, 0.638, 0.7308], ["O", 0.7087, 0.3347, 0.962], ["O", 0.282, 0.653, 0.7976], ["O", 0.175, 0.0798, 0.8251], ["O", 0.8156, 0.3594, 0.7442], ["O", 0.7217, 0.7002, 0.9134], ["O", 0.1526, 0.5334, 0.9006], ["Be", 0.6799, 0.2095, 0.7387], ["O", 0.8012, 0.6421, 0.9605], ["Hf", 0.779, 0.8253, 0.8373], ["Hf", 0.8286, 0.5023, 0.9358], ["Hf", 0.116, 0.4731, 0.8198], ["O", 0.3847, 0.3615, 0.8653], ["O", 0.5247, 0.3372, 0.6991], ["Hf", 0.3756, 0.2034, 0.8425], ["Hf", 0.9384, 0.8022, 0.8957], ["Be", 0.6767, 0.1423, 0.6649], ["O", 0.0128, 0.5573, 0.6546], ["Be", 0.371, 0.5025, 0.9465], ["O", 0.5206, 0.4037, 0.7503], ["O", 0.5154, 0.1516, 0.7485], ["O", 0.1376, 0.3375, 0.7959], ["O", 0.8389, 0.1871, 0.6561], ["O", 0.7931, 0.6155, 0.652]]}, "structure_after_r2scan": {"lattice_angstrom": [[9.567, 5.524, 0.0], [-9.567, 5.524, 0.0], [0.0, 0.0, 45.691]], "sites_fractional": [["Ga", 0.0043, 0.5106, 0.6148], ["Ga", 0.1694, 0.8379, 0.6161], ["Ga", 0.9962, 0.9985, 0.6154], ["Ga", 0.1615, 0.3317, 0.6134], ["Ga", 0.3324, 0.6687, 0.6126], ["Ga", 0.3323, 0.168, 0.6134], ["Ga", 0.5017, 0.5003, 0.6121], ["Ga", 0.6689, 0.8297, 0.6132], ["Ga", 0.5075, 0.0003, 0.6136], ["Ga", 0.6654, 0.3277, 0.6141], ["Ga", 0.8317, 0.6623, 0.6125], ["Ga", 0.8373, 0.171, 0.6144], ["N", 0.1684, 0.6736, 0.5993], ["N", 0.3392, 0.003, 0.6009], ["N", 0.1619, 0.1649, 0.5999], ["N", 0.3313, 0.4986, 0.6005], ["N", 0.5035, 0.8315, 0.5995], ["N", 0.501, 0.3323, 0.5999], ["N", 0.6672, 0.6642, 0.5982], ["N", 0.8334, 0.0019, 0.6007], ["N", 0.6705, 0.1654, 0.5991], ["N", 0.8318, 0.495, 0.5998], ["N", 0.9995, 0.8334, 0.601], ["N", 0.0006, 0.3399, 0.6004], ["Ga", 0.1664, 0.6679, 0.5572], ["Ga", 0.3341, 1.0, 0.5579], ["Ga", 0.1655, 0.1661, 0.5573], ["Ga", 0.3328, 0.4998, 0.5573], ["Ga", 0.5008, 0.8334, 0.5571], ["Ga", 0.5006, 0.333, 0.5572], ["Ga", 0.667, 0.6665, 0.5564], ["Ga", 0.8337, 0.0006, 0.5577], ["Ga", 0.6673, 0.1664, 0.557], ["Ga", 0.8331, 0.4988, 0.5573], ["Ga", 0.0004, 0.8337, 0.5579], ["Ga", 0.9997, 0.3346, 0.5575], ["N", 0.0, 0.5, 0.5432], ["N", 0.1667, 0.8333, 0.5432], ["N", 0.0, 0.0, 0.5432], ["N", 0.1667, 0.3333, 0.5432], ["N", 0.3333, 0.6667, 0.5432], ["N", 0.3333, 0.1667, 0.5432], ["N", 0.5, 0.5, 0.5432], ["N", 0.6667, 0.8333, 0.5432], ["N", 0.5, 0.0, 0.5432], ["N", 0.6667, 0.3333, 0.5432], ["N", 0.8333, 0.6667, 0.5432], ["N", 0.8333, 0.1667, 0.5432], ["Ga", 0.0, 0.5, 0.5004], ["Ga", 0.1667, 0.8333, 0.5004], ["Ga", 0.0, 0.0, 0.5004], ["Ga", 0.1667, 0.3333, 0.5004], ["Ga", 0.3333, 0.6667, 0.5004], ["Ga", 0.3333, 0.1667, 0.5004], ["Ga", 0.5, 0.5, 0.5004], ["Ga", 0.6667, 0.8333, 0.5004], ["Ga", 0.5, 0.0, 0.5004], ["Ga", 0.6667, 0.3333, 0.5004], ["Ga", 0.8333, 0.6667, 0.5004], ["Ga", 0.8333, 0.1667, 0.5004], ["N", 0.1667, 0.6667, 0.4864], ["N", 0.3333, 1.0, 0.4864], ["N", 0.1667, 0.1667, 0.4864], ["N", 0.3333, 0.5, 0.4864], ["N", 0.5, 0.8333, 0.4864], ["N", 0.5, 0.3333, 0.4864], ["N", 0.6667, 0.6667, 0.4864], ["N", 0.8333, 1.0, 0.4864], ["N", 0.6667, 0.1667, 0.4864], ["N", 0.8333, 0.5, 0.4864], ["N", 0.0, 0.8333, 0.4864], ["N", 1.0, 0.3333, 0.4864], ["Ga", 0.1667, 0.6667, 0.4435], ["Ga", 0.3333, 1.0, 0.4435], ["Ga", 0.1667, 0.1667, 0.4435], ["Ga", 0.3333, 0.5, 0.4435], ["Ga", 0.5, 0.8333, 0.4435], ["Ga", 0.5, 0.3333, 0.4435], ["Ga", 0.6667, 0.6667, 0.4435], ["Ga", 0.8333, 1.0, 0.4435], ["Ga", 0.6667, 0.1667, 0.4435], ["Ga", 0.8333, 0.5, 0.4435], ["Ga", 0.0, 0.8333, 0.4435], ["Ga", 1.0, 0.3333, 0.4435], ["N", 0.0, 0.5, 0.4295], ["N", 0.1667, 0.8333, 0.4295], ["N", 0.0, 0.0, 0.4295], ["N", 0.1667, 0.3333, 0.4295], ["N", 0.3333, 0.6667, 0.4295], ["N", 0.3333, 0.1667, 0.4295], ["N", 0.5, 0.5, 0.4295], ["N", 0.6667, 0.8333, 0.4295], ["N", 0.5, 0.0, 0.4295], ["N", 0.6667, 0.3333, 0.4295], ["N", 0.8333, 0.6667, 0.4295], ["N", 0.8333, 0.1667, 0.4295], ["Ga", 0.0, 0.5, 0.3867], ["Ga", 0.1667, 0.8333, 0.3867], ["Ga", 0.0, 0.0, 0.3867], ["Ga", 0.1667, 0.3333, 0.3867], ["Ga", 0.3333, 0.6667, 0.3867], ["Ga", 0.3333, 0.1667, 0.3867], ["Ga", 0.5, 0.5, 0.3867], ["Ga", 0.6667, 0.8333, 0.3867], ["Ga", 0.5, 0.0, 0.3867], ["Ga", 0.6667, 0.3333, 0.3867], ["Ga", 0.8333, 0.6667, 0.3867], ["Ga", 0.8333, 0.1667, 0.3867], ["N", 0.1667, 0.6667, 0.3727], ["N", 0.3333, 1.0, 0.3727], ["N", 0.1667, 0.1667, 0.3727], ["N", 0.3333, 0.5, 0.3727], ["N", 0.5, 0.8333, 0.3727], ["N", 0.5, 0.3333, 0.3727], ["N", 0.6667, 0.6667, 0.3727], ["N", 0.8333, 1.0, 0.3727], ["N", 0.6667, 0.1667, 0.3727], ["N", 0.8333, 0.5, 0.3727], ["N", 0.0, 0.8333, 0.3727], ["N", 1.0, 0.3333, 0.3727], ["H", 0.3333, 1.0, 0.3504], ["H", 0.1667, 0.1667, 0.3504], ["H", 0.3333, 0.5, 0.3504], ["H", 0.5, 0.8333, 0.3504], ["H", 0.6667, 0.6667, 0.3504], ["H", 0.6667, 0.1667, 0.3504], ["H", 0.8333, 0.5, 0.3504], ["H", 0.0, 0.8333, 0.3504], ["H", 1.0, 0.3333, 0.3504], ["Ga", 0.9998, 0.5018, 0.9987], ["Ga", 0.1707, 0.8329, 0.0003], ["Ga", 0.9969, 0.0026, 0.9993], ["Ga", 0.1731, 0.3348, 0.998], ["Ga", 0.3304, 0.662, 0.999], ["Ga", 0.3348, 0.1624, 0.9987], ["Ga", 0.5014, 0.5041, 0.0002], ["Ga", 0.6669, 0.833, 0.0047], ["Ga", 0.4991, 0.0042, 0.0046], ["Ga", 0.6701, 0.334, 0.0012], ["Ga", 0.8289, 0.6667, 0.0003], ["Ga", 0.8233, 0.1593, 0.9978], ["N", 0.1663, 0.6645, 0.0141], ["N", 0.3274, 0.9983, 0.0162], ["N", 0.1683, 0.167, 0.0132], ["N", 0.3329, 0.4996, 0.0146], ["N", 0.4952, 0.8317, 0.0138], ["N", 0.5001, 0.3335, 0.0123], ["N", 0.6664, 0.6651, 0.0165], ["N", 0.8346, 0.0038, 0.0151], ["N", 0.6708, 0.1704, 0.0165], ["N", 0.8358, 0.5034, 0.0142], ["N", 0.0004, 0.8343, 0.0118], ["N", 0.9988, 0.3303, 0.01], ["Ga", 0.1667, 0.6663, 0.0565], ["Ga", 0.3316, 0.0002, 0.0578], ["Ga", 0.1673, 0.1672, 0.056], ["Ga", 0.333, 0.4998, 0.0567], ["Ga", 0.4981, 0.8321, 0.0571], ["Ga", 0.4996, 0.3331, 0.056], ["Ga", 0.6666, 0.6654, 0.058], ["Ga", 0.8347, 0.0021, 0.0572], ["Ga", 0.6686, 0.168, 0.0579], ["Ga", 0.8341, 0.5007, 0.0567], ["Ga", 0.0002, 0.8338, 0.0559], ["Ga", 0.9997, 0.3325, 0.055], ["N", 0.0, 0.5, 0.0708], ["N", 0.1667, 0.8333, 0.0708], ["N", 0.0, 0.0, 0.0708], ["N", 0.1667, 0.3333, 0.0708], ["N", 0.3333, 0.6667, 0.0708], ["N", 0.3333, 0.1667, 0.0708], ["N", 0.5, 0.5, 0.0708], ["N", 0.6667, 0.8333, 0.0708], ["N", 0.5, 0.0, 0.0708], ["N", 0.6667, 0.3333, 0.0708], ["N", 0.8333, 0.6667, 0.0708], ["N", 0.8333, 0.1667, 0.0708], ["Ga", 0.0, 0.5, 0.1137], ["Ga", 0.1667, 0.8333, 0.1137], ["Ga", 0.0, 0.0, 0.1137], ["Ga", 0.1667, 0.3333, 0.1137], ["Ga", 0.3333, 0.6667, 0.1137], ["Ga", 0.3333, 0.1667, 0.1137], ["Ga", 0.5, 0.5, 0.1137], ["Ga", 0.6667, 0.8333, 0.1137], ["Ga", 0.5, 0.0, 0.1137], ["Ga", 0.6667, 0.3333, 0.1137], ["Ga", 0.8333, 0.6667, 0.1137], ["Ga", 0.8333, 0.1667, 0.1137], ["N", 0.1667, 0.6667, 0.1277], ["N", 0.3333, 1.0, 0.1277], ["N", 0.1667, 0.1667, 0.1277], ["N", 0.3333, 0.5, 0.1277], ["N", 0.5, 0.8333, 0.1277], ["N", 0.5, 0.3333, 0.1277], ["N", 0.6667, 0.6667, 0.1277], ["N", 0.8333, 1.0, 0.1277], ["N", 0.6667, 0.1667, 0.1277], ["N", 0.8333, 0.5, 0.1277], ["N", 0.0, 0.8333, 0.1277], ["N", 1.0, 0.3333, 0.1277], ["Ga", 0.1667, 0.6667, 0.1705], ["Ga", 0.3333, 1.0, 0.1705], ["Ga", 0.1667, 0.1667, 0.1705], ["Ga", 0.3333, 0.5, 0.1705], ["Ga", 0.5, 0.8333, 0.1705], ["Ga", 0.5, 0.3333, 0.1705], ["Ga", 0.6667, 0.6667, 0.1705], ["Ga", 0.8333, 1.0, 0.1705], ["Ga", 0.6667, 0.1667, 0.1705], ["Ga", 0.8333, 0.5, 0.1705], ["Ga", 0.0, 0.8333, 0.1705], ["Ga", 1.0, 0.3333, 0.1705], ["N", 0.0, 0.5, 0.1845], ["N", 0.1667, 0.8333, 0.1845], ["N", 0.0, 0.0, 0.1845], ["N", 0.1667, 0.3333, 0.1845], ["N", 0.3333, 0.6667, 0.1845], ["N", 0.3333, 0.1667, 0.1845], ["N", 0.5, 0.5, 0.1845], ["N", 0.6667, 0.8333, 0.1845], ["N", 0.5, 0.0, 0.1845], ["N", 0.6667, 0.3333, 0.1845], ["N", 0.8333, 0.6667, 0.1845], ["N", 0.8333, 0.1667, 0.1845], ["Ga", 0.0, 0.5, 0.2274], ["Ga", 0.1667, 0.8333, 0.2274], ["Ga", 0.0, 0.0, 0.2274], ["Ga", 0.1667, 0.3333, 0.2274], ["Ga", 0.3333, 0.6667, 0.2274], ["Ga", 0.3333, 0.1667, 0.2274], ["Ga", 0.5, 0.5, 0.2274], ["Ga", 0.6667, 0.8333, 0.2274], ["Ga", 0.5, 0.0, 0.2274], ["Ga", 0.6667, 0.3333, 0.2274], ["Ga", 0.8333, 0.6667, 0.2274], ["Ga", 0.8333, 0.1667, 0.2274], ["N", 0.1667, 0.6667, 0.2414], ["N", 0.3333, 1.0, 0.2414], ["N", 0.1667, 0.1667, 0.2414], ["N", 0.3333, 0.5, 0.2414], ["N", 0.5, 0.8333, 0.2414], ["N", 0.5, 0.3333, 0.2414], ["N", 0.6667, 0.6667, 0.2414], ["N", 0.8333, 1.0, 0.2414], ["N", 0.6667, 0.1667, 0.2414], ["N", 0.8333, 0.5, 0.2414], ["N", 0.0, 0.8333, 0.2414], ["N", 1.0, 0.3333, 0.2414], ["H", 0.3333, 1.0, 0.2637], ["H", 0.1667, 0.1667, 0.2637], ["H", 0.3333, 0.5, 0.2637], ["H", 0.5, 0.8333, 0.2637], ["H", 0.6667, 0.6667, 0.2637], ["H", 0.6667, 0.1667, 0.2637], ["H", 0.8333, 0.5, 0.2637], ["H", 0.0, 0.8333, 0.2637], ["H", 1.0, 0.3333, 0.2637], ["Hf", 0.8172, 0.8811, 0.687], ["O", 0.9042, 0.9393, 0.8756], ["Be", 0.0043, 0.4974, 0.8824], ["O", 0.8665, 0.4012, 0.9004], ["Be", 0.891, 0.5654, 0.667], ["O", 0.6612, 0.8738, 0.8108], ["O", 0.0582, 0.8097, 0.7566], ["Be", 0.6627, 0.6348, 0.6619], ["O", 0.3046, 0.1336, 0.9579], ["O", 0.17, 0.8227, 0.8083], ["O", 0.1812, 0.8875, 0.6549], ["O", 0.418, 0.8994, 0.7592], ["Hf", 0.6726, 0.9335, 0.933], ["Hf", 0.5674, 0.5743, 0.8918], ["Hf", 0.1656, 0.025, 0.6785], ["Hf", 0.4707, 0.696, 0.8199], ["Hf", 0.1769, 0.6651, 0.9334], ["O", 0.56, 0.153, 0.9192], ["Be", 0.4326, 0.8439, 0.6655], ["O", 0.8599, 0.7005, 0.8574], ["O", 0.6929, 0.0792, 0.7539], ["O", 0.3066, 0.563, 0.8465], ["Hf", 0.2341, 0.4214, 0.8811], ["O", 0.6984, 0.9357, 0.7069], ["O", 0.1004, 0.2237, 0.8988], ["O", 0.787, 0.4869, 0.8096], ["O", 0.1456, 0.341, 0.6548], ["Hf", 0.707, 0.2223, 0.8897], ["O", 0.7745, 0.0796, 0.8991], ["O", 0.5194, 0.5771, 0.7999], ["O", 0.0026, 0.54, 0.9586], ["O", 0.8771, 0.2934, 0.7974], ["Be", 0.9136, 0.4289, 0.7144], ["O", 0.9892, 0.676, 0.9138], ["Hf", 0.98, 0.6704, 0.8259], ["O", 0.5986, 0.0987, 0.8027], ["O", 0.1692, 0.0069, 0.91], ["O", 0.497, 0.0799, 0.9697], ["Be", 0.2184, 0.9485, 0.8314], ["O", 0.6055, 0.6993, 0.8547], ["Be", 0.9934, 0.3063, 0.6699], ["O", 0.5196, 0.3024, 0.8099], ["O", 0.3607, 0.0172, 0.8533], ["Be", 0.6373, 0.1746, 0.9531], ["O", 0.5104, 0.5093, 0.6529], ["O", 0.035, 0.5564, 0.7877], ["O", 0.3292, 0.701, 0.6517], ["O", 0.2268, 0.3451, 0.958], ["O", 0.6693, 0.4886, 0.9071], ["O", 0.4855, 0.8899, 0.9342], ["Hf", 0.5461, 0.9676, 0.7199], ["Hf", 0.691, 0.519, 0.7198], ["O", 0.384, 0.5176, 0.9122], ["Hf", 0.3651, 0.998, 0.9351], ["O", 0.0725, 0.3273, 0.8513], ["O", 0.9865, 0.0003, 0.6567], ["O", 0.0152, 0.3984, 0.6971], ["Be", 0.9111, 0.7527, 0.7699], ["Be", 0.6025, 0.2694, 0.6834], ["O", 0.9362, 0.0638, 0.7709], ["O", 0.6938, 0.6697, 0.6975], ["O", 0.9183, 0.0547, 0.8272], ["O", 0.8461, 0.5092, 0.699], ["Be", 0.9111, 0.4139, 0.7745], ["Be", 0.0992, 0.9029, 0.7299], ["Hf", 0.7054, 0.2802, 0.8222], ["O", 0.3912, 0.8193, 0.698], ["O", 0.2491, 0.2244, 0.7052], ["Be", 0.2712, 0.8946, 0.8737], ["O", 0.887, 0.7789, 0.8031], ["Hf", 0.3293, 0.3757, 0.6757], ["O", 0.7453, 0.112, 0.9595], ["Be", 0.659, 0.6822, 0.9515], ["Be", 0.5304, 0.0528, 0.7718], ["O", 0.7757, 0.6247, 0.7575], ["Hf", 0.9328, 0.139, 0.8687], ["Hf", 0.1551, 0.1554, 0.9368], ["O", 0.2955, 0.6138, 0.9588], ["O", 0.6529, 0.2723, 0.6527], ["Hf", 0.6227, 0.4898, 0.7877], ["O", 0.7876, 0.1953, 0.851], ["O", 0.2495, 0.1535, 0.7672], ["O", 0.6482, 0.1672, 0.7001], ["O", 0.3062, 0.1914, 0.6526], ["O", 0.5078, 0.5512, 0.9613], ["O", 0.2747, 0.8362, 0.9033], ["O", 0.6911, 0.8266, 0.966], ["Hf", 0.2117, 0.7485, 0.7679], ["O", 0.0157, 0.5352, 0.8487], ["O", 0.9944, 0.0356, 0.9593], ["Hf", 0.1106, 0.1454, 0.7943], ["O", 0.9927, 0.9069, 0.7082], ["O", 0.2531, 0.9982, 0.7173], ["O", 0.6016, 0.2701, 0.8604], ["O", 0.6944, 0.7922, 0.6516], ["O", 0.5489, 0.9902, 0.6535], ["O", 0.1209, 0.8359, 0.8589], ["Hf", 0.2041, 0.6015, 0.6905], ["Hf", 0.7866, 0.0722, 0.7919], ["O", 0.318, 0.5184, 0.6988], ["O", 0.2192, 0.835, 0.9606], ["Hf", 0.376, 0.202, 0.7349], ["O", 0.1603, 0.6473, 0.7298], ["O", 0.71, 0.3377, 0.9611], ["O", 0.3003, 0.6589, 0.7962], ["O", 0.2076, 0.0912, 0.8272], ["O", 0.8296, 0.3686, 0.7445], ["O", 0.6663, 0.7418, 0.9167], ["O", 0.1393, 0.5259, 0.8994], ["Be", 0.6964, 0.2182, 0.7388], ["O", 0.7844, 0.6435, 0.9602], ["Hf", 0.802, 0.8329, 0.8372], ["Hf", 0.8174, 0.5113, 0.9353], ["Hf", 0.1323, 0.4763, 0.8171], ["O", 0.3919, 0.3709, 0.8674], ["O", 0.5332, 0.3406, 0.6989], ["Hf", 0.404, 0.2201, 0.8455], ["Hf", 0.0045, 0.8367, 0.8914], ["Be", 0.6863, 0.1485, 0.6645], ["O", 0.0179, 0.5598, 0.6541], ["Be", 0.3572, 0.509, 0.948], ["O", 0.5289, 0.4073, 0.7507], ["O", 0.5321, 0.1601, 0.7476], ["O", 0.1651, 0.3408, 0.7964], ["O", 0.8471, 0.1932, 0.6557], ["O", 0.8015, 0.6223, 0.6522]]}, "definitions": "The barrier for holes is the channel's valence edge less the insulator's, and that for electrons is the insulator's conduction edge less the channel's. By our own rule, the glass's valence edge passes over one filled level for every 20 anions, which in oxides usually puts it 0.2 to 0.7 eV under the highest, and with nitrogen can put it further. Its conduction edge passes over up to as many empty levels that are spread over fewer than ten atoms.", "run_times": ["r²SCAN and HSE06 on the channel's crystal (4 atoms): 11 s on 16 vCPUs (Intel Xeon).", "melt, quench and vibrations of the glass with PET-MAD, 6 runs (112 atoms): 1,056 to 1,323 s each on 4 vCPUs (Intel Xeon).", "r²SCAN relaxation of the glass in the DFT code, 6 runs (112 atoms): 329 to 565 s each on 16 vCPUs (Intel Xeon).", "levels of the glass in the DFT code, once with HSE06 and twice with dielectric-dependent PBE0, 6 runs (112 atoms): 555 to 1,049 s each on 16 vCPUs (Intel Xeon).", "melt and quench of the insulator on the channel with PET-MAD, 10 runs (294 atoms): 587 to 2,249 s each on 16 vCPUs (AMD EPYC, Intel Xeon).", "r²SCAN relaxation of the stack in the DFT code, 10 runs (384 atoms): 339 to 1,021 s each on 16 vCPUs (Intel Xeon)."]}